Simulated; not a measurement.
{"material": "amorphous SiO₂/largely crystalline HfO₂ with an oxide layer of 50% Al and 50% Mg, at 3.6×10¹⁴ cations/cm²", "family": "thinner and thicker dipole layers between amorphous silica and largely crystalline hafnia", "design": {"dopant": "Mg", "codopant": "Al", "share": 50, "cations": 4}, "added_cations_1e14_per_cm2": {"Al": 1.81, "Mg": 1.81}, "method": "Learned potentials made this structure. NEP89 quenched the two films, and PET-MAD relaxed them, and then, with every mass set to 25 u, melted the middle of the stack at 5000 K, held it at 3200 K for 4.5 ps, cooled it to 1400 K in 9 ps and then to 100 K, and relaxed it. r²SCAN at 500 eV (PAW, Γ point, dipole correction) then relaxed it for up to 12 steps, towards 0.12 eV/Å. Atoms tagged 0 stayed where the potentials put them, and those tagged 2 moved as one body. The undoped stacks' and crystalline oxides' values were calculated beforehand in the DFT code, with the same PAW files. A threshold shift is the vacuum step of a blank, which is the same stack with a layer of HfO₂, less this stack's. The blank's layer has as many cations as this one. What HSE06 adds to the blank is taken from a blank with eight. No cell was tested for whether bonds still join the silica to the hafnia.", "check_against_measurements": "At this dose the method failed its check. With La, Al and Y, mean shifts from the blank were 0.165 V off, where predicting no shift gives 0.166, though the three came out in the measured order. From the stack with no layer, which wasn't the check's zero, they were 0.05 V off. The measured values were interpolated or scaled from other doses, and the other elements and quantities are unchecked at this one. Measured with Al alone, in other stacks: +40 mV for each 10¹⁴/cm² (Suarez-Segovia et al., IEEE Electron Device Letters), and +0.12 V for 0.56 nm of its oxide (Zheng et al., IEEE Transactions on Electron Devices, 2022). Measured with Mg alone, in other stacks: −0.2 V (Ritzenthaler et al., ICICDT 2015) and −0.5 V (Sato et al., VLSI Symposium 2008), both at unknown doses.", "limits": "There is no silicon channel, gate metal or fixed charge, and the layer was put at the interface by hand. The potentials have no explicit long-range electrostatics. PET-MAD's energies favour large dipoles more than r²SCAN's do, so it probably exaggerates differences between layers. The slab's free faces can set its gap. The melt's height is fixed by an assumed volume for each oxide, which the added thickness mostly repeats.", "note": "This is one small glass. Its step scatters from glass to glass by 0.6 to 1.2 V, depending on the layer, so only the mean of many is a prediction. A state's shares are as the DFT code divides it among the atoms, and another division would give other shares.", "zero_of_the_shifts": "The blank only adds HfO₂ to HfO₂, which should shift nothing, yet its vacuum step lies 0.21 ± 0.05 V from that of the stack with no layer, for an unknown cause. So the zero of these shifts is unsure by about that much, and those from the blank were mostly more negative than the measured ones. This layer's mean shift is negative from the blank and positive from the stack with no layer, so the calculation doesn't show which way it moves a threshold.", "threshold_shift_of_all_cells_V": {"mean": -0.054, "standard_error": 0.075, "cells": 126, "mean_from_the_stack_with_no_layer": 0.156}, "r2SCAN": {"vacuum_step_hafnia_less_silica_eV": -0.933, "slab_gap_eV": 4.492, "highest_filled_state_shares": {"Si": 0.0, "O": 0.95, "Hf": 0.05, "Mg": 0.0, "Al": 0.0}, "lowest_empty_state_shares": {"Si": 0.0, "O": 0.39, "Hf": 0.61, "Mg": 0.0, "Al": 0.0}, "threshold_shift_V": -0.668, "largest_force_left_eV_per_angstrom": 0.053, "dopants": {"Al": {"effective_coordination_number": 3.98, "oxygen_bond_angstrom": 1.756, "share_of_its_oxygens_on_Si": 0.43, "share_of_its_oxygens_on_Hf": 0.57}, "Mg": {"effective_coordination_number": 4.28, "oxygen_bond_angstrom": 2.0, "share_of_its_oxygens_on_Si": 0.62, "share_of_its_oxygens_on_Hf": 0.62}}, "Si_O_Si_bridges": 43, "oxygens_on_one_Si": 10, "O_O_bonds": 0}, "structure_from_the_learned_potentials": {"cell_angstrom": [10.5, 10.5, 28.0], "elements": "Si Si O O Si O O Si O Si Si Si O O O O Si Si O O O O Si O O O O O Si O Si O O O O O Si O Si O Si O O O O O O O O O Si O Si Si Si Si O Si O O O O O Si Si O O O O O O Si O O O O O O Hf O O O O O Hf O O Hf O Hf O O Hf O O O Hf Hf O Hf Hf O O Hf O O O O Hf Hf O Hf Hf Hf O O O O Hf O O O O O O O Hf O Hf Hf O O Hf O O O O Hf Hf Hf O Hf O O O Mg Mg Al O O Al O O", "tags": "100111101110010111010010101001011010100111000111111010001110000100111010112212212112222221111121121222211212222121211112221111112122212121211122111111111", "positions_angstrom": [[8.658, 5.836, 14.13], [10.06, 7.42, 6.579], [2.42, 7.739, 7.718], [3.802, 8.215, 10.033], [1.326, 1.645, 15.863], [0.578, 3.427, 9.693], [6.322, 5.724, 10.323], [6.4, 3.985, 7.126], [3.913, 9.399, 12.379], [2.686, 2.593, 13.316], [8.245, 2.455, 11.767], [7.18, 6.887, 6.273], [9.618, 8.591, 7.631], [1.864, 1.63, 14.308], [2.889, 2.609, 8.642], [0.824, 9.736, 10.618], [0.584, 3.58, 11.289], [7.579, 4.824, 9.828], [6.654, 5.325, 6.183], [0.547, 5.177, 11.526], [2.307, 5.9, 5.922], [6.117, 7.909, 5.542], [5.081, 5.269, 11.263], [0.992, 3.598, 7.116], [4.14, 4.353, 10.294], [8.722, 7.001, 5.713], [10.011, 7.665, 11.371], [6.251, 1.048, 8.689], [8.091, 9.01, 7.996], [4.251, 6.434, 14.568], [3.432, 8.661, 8.568], [2.794, 0.77, 10.763], [10.379, 2.41, 15.85], [0.709, 1.144, 8.563], [5.457, 4.459, 12.623], [4.889, 4.062, 7.695], [9.724, 6.093, 11.328], [2.571, 5.163, 8.396], [4.986, 8.916, 6.167], [2.039, 7.676, 11.866], [1.707, 0.213, 9.633], [7.962, 1.073, 10.952], [0.806, 8.001, 5.675], [0.138, 6.085, 7.34], [6.625, 2.439, 6.544], [4.438, 9.914, 17.028], [5.516, 0.305, 10.996], [8.775, 5.646, 12.55], [9.836, 2.751, 11.9], [8.938, 5.687, 9.974], [3.583, 7.98, 11.596], [2.778, 10.134, 8.56], [0.716, 8.632, 11.864], [1.266, 2.675, 8.45], [3.678, 4.028, 8.762], [6.469, 0.862, 7.065], [4.441, 6.648, 11.882], [4.063, 0.407, 11.702], [7.564, 3.56, 10.819], [7.447, 4.266, 8.325], [7.717, 10.283, 7.008], [4.834, 8.659, 7.774], [3.55, 8.438, 5.481], [6.846, 0.34, 10.032], [1.484, 5.181, 7.17], [7.299, 7.582, 7.758], [1.89, 2.969, 11.976], [7.626, 9.498, 9.496], [7.673, 2.474, 13.273], [5.354, 0.035, 6.14], [4.043, 1.687, 12.809], [2.321, 7.546, 6.103], [10.165, 0.809, 18.372], [7.712, 2.494, 16.752], [3.596, 4.358, 22.468], [6.041, 7.852, 22.516], [7.608, 0.852, 18.86], [6.361, 6.1, 20.704], [7.478, 0.852, 20.984], [10.357, 6.364, 17.06], [3.64, 6.097, 20.508], [1.142, 6.16, 14.642], [2.372, 7.904, 18.793], [8.894, 9.6, 20.507], [7.478, 4.351, 20.99], [8.848, 7.852, 22.465], [3.594, 0.853, 22.459], [2.229, 7.849, 20.986], [6.036, 0.848, 22.509], [0.547, 4.63, 16.347], [2.438, 8.338, 16.02], [9.185, 7.289, 14.666], [8.928, 9.745, 18.356], [7.475, 5.924, 16.992], [8.842, 0.854, 22.46], [2.515, 5.363, 16.562], [0.567, 8.091, 15.224], [10.142, 6.1, 22.093], [10.112, 4.088, 18.054], [2.229, 4.351, 20.99], [4.894, 9.598, 22.087], [6.36, 2.602, 20.702], [1.114, 9.601, 20.706], [6.314, 4.083, 17.215], [3.067, 3.958, 14.069], [6.04, 4.347, 22.519], [7.102, 6.093, 14.406], [8.888, 2.605, 20.508], [4.891, 6.099, 22.095], [2.226, 0.852, 20.988], [3.639, 2.608, 20.509], [8.936, 5.866, 18.406], [7.481, 7.85, 20.989], [3.389, 2.794, 18.376], [1.11, 6.1, 20.699], [2.155, 2.763, 16.73], [9.735, 8.879, 16.583], [8.264, 7.787, 18.717], [9.026, 2.391, 18.382], [8.846, 4.358, 22.465], [3.642, 9.598, 20.503], [1.109, 2.601, 20.698], [2.613, 0.936, 18.838], [5.938, 1.014, 15.007], [1.476, 0.152, 16.419], [2.28, 4.4, 18.945], [2.62, 9.715, 17.803], [7.414, 9.636, 17.033], [10.141, 9.6, 22.095], [3.343, 6.094, 18.311], [0.791, 7.848, 22.515], [0.785, 0.852, 22.517], [4.891, 2.601, 22.094], [5.179, 2.261, 17.634], [0.789, 4.348, 22.516], [7.668, 4.213, 18.872], [3.598, 7.851, 22.458], [4.49, 8.142, 15.777], [10.14, 2.601, 22.092], [7.81, 7.811, 16.138], [4.733, 4.571, 18.305], [6.145, 0.695, 16.815], [6.365, 9.599, 20.696], [8.888, 6.102, 20.507], [4.79, 7.088, 17.329], [8.658, 2.737, 14.968], [5.751, 2.507, 13.819], [2.772, 5.528, 14.803], [6.285, 8.461, 15.122], [5.733, 3.986, 15.288], [5.59, 5.326, 14.163], [0.549, 9.05, 13.424], [9.341, 4.621, 14.976]]}, "structure_after_r2SCAN": {"cell_angstrom": [10.5, 10.5, 28.0], "elements": "Si Si O O Si O O Si O Si Si Si O O O O Si Si O O O O Si O O O O O Si O Si O O O O O Si O Si O Si O O O O O O O O O Si O Si Si Si Si O Si O O O O O Si Si O O O O O O Si O O O O O O Hf O O O O O Hf O O Hf O Hf O O Hf O O O Hf Hf O Hf Hf O O Hf O O O O Hf Hf O Hf Hf Hf O O O O Hf O O O O O O O Hf O Hf Hf O O Hf O O O O Hf Hf Hf O Hf O O O Mg Mg Al O O Al O O", "tags": "100111101110010111010010101001011010100111000111111010001110000100111010112212212112222221111121121222211212222121211112221111112122212121211122111111111", "positions_angstrom": [[8.408, 5.894, 14.02], [10.06, 7.42, 6.579], [2.42, 7.739, 7.718], [3.77, 8.208, 10.033], [1.144, 1.686, 15.7], [0.519, 3.44, 9.65], [6.286, 5.748, 10.289], [6.4, 3.985, 7.126], [3.883, 9.409, 12.377], [2.598, 2.602, 13.224], [8.18, 2.463, 11.737], [7.18, 6.887, 6.273], [9.618, 8.591, 7.631], [1.793, 1.604, 14.19], [2.889, 2.609, 8.642], [0.79, 9.735, 10.583], [0.507, 3.589, 11.246], [7.547, 4.843, 9.816], [6.654, 5.325, 6.183], [0.467, 5.18, 11.514], [2.307, 5.9, 5.922], [6.117, 7.909, 5.542], [5.047, 5.288, 11.229], [0.992, 3.598, 7.116], [4.119, 4.352, 10.28], [8.722, 7.001, 5.713], [9.976, 7.67, 11.294], [6.251, 1.048, 8.689], [8.091, 9.01, 7.996], [3.983, 6.475, 14.485], [3.432, 8.661, 8.568], [2.77, 0.749, 10.746], [10.232, 2.496, 15.596], [0.709, 1.144, 8.563], [5.365, 4.454, 12.577], [4.889, 4.062, 7.695], [9.661, 6.11, 11.284], [2.571, 5.163, 8.396], [4.986, 8.916, 6.167], [1.994, 7.708, 11.877], [1.688, 0.204, 9.619], [7.944, 1.078, 10.92], [0.806, 8.001, 5.675], [0.138, 6.085, 7.34], [6.625, 2.439, 6.544], [4.134, 9.976, 16.914], [5.49, 0.295, 10.981], [8.636, 5.698, 12.453], [9.765, 2.774, 11.882], [8.909, 5.698, 9.914], [3.54, 7.993, 11.598], [2.778, 10.134, 8.56], [0.651, 8.643, 11.835], [1.266, 2.675, 8.45], [3.678, 4.028, 8.762], [6.469, 0.862, 7.065], [4.409, 6.659, 11.864], [4.036, 0.41, 11.687], [7.506, 3.574, 10.794], [7.447, 4.266, 8.325], [7.717, 10.283, 7.008], [4.834, 8.659, 7.774], [3.55, 8.438, 5.481], [6.826, 0.326, 10.031], [1.484, 5.181, 7.17], [7.299, 7.582, 7.758], [1.829, 2.951, 11.865], [7.61, 9.487, 9.491], [7.543, 2.469, 13.208], [5.354, 0.035, 6.14], [3.978, 1.723, 12.742], [2.321, 7.546, 6.103], [9.851, 0.866, 18.232], [7.467, 2.553, 16.651], [3.253, 4.404, 22.343], [5.699, 7.898, 22.391], [7.289, 0.896, 18.734], [6.018, 6.146, 20.579], [7.135, 0.898, 20.859], [10.088, 6.418, 16.931], [3.298, 6.143, 20.383], [0.88, 6.16, 14.52], [2.038, 7.945, 18.682], [8.552, 9.646, 20.382], [7.136, 4.397, 20.865], [8.506, 7.898, 22.34], [3.252, 0.899, 22.334], [1.887, 7.895, 20.861], [5.694, 0.894, 22.384], [0.277, 4.664, 16.215], [2.153, 8.357, 15.956], [8.925, 7.348, 14.558], [8.627, 9.791, 18.229], [7.202, 5.966, 16.854], [8.5, 0.9, 22.335], [2.241, 5.406, 16.442], [0.297, 8.086, 15.172], [9.8, 6.146, 21.968], [9.792, 4.117, 17.888], [1.887, 4.397, 20.865], [4.552, 9.644, 21.962], [6.017, 2.648, 20.577], [0.772, 9.647, 20.581], [6.033, 4.118, 17.124], [2.906, 3.993, 13.964], [5.697, 4.393, 22.394], [6.851, 6.177, 14.242], [8.546, 2.651, 20.383], [4.549, 6.145, 21.97], [1.884, 0.898, 20.863], [3.297, 2.654, 20.384], [8.646, 5.916, 18.272], [7.138, 7.896, 20.864], [3.112, 2.847, 18.264], [0.768, 6.146, 20.574], [1.96, 2.791, 16.586], [9.453, 8.923, 16.481], [7.96, 7.827, 18.572], [8.716, 2.438, 18.304], [8.504, 4.404, 22.34], [3.3, 9.644, 20.378], [0.767, 2.647, 20.573], [2.299, 0.992, 18.724], [5.706, 1.094, 14.926], [1.203, 0.204, 16.302], [1.965, 4.44, 18.813], [2.318, 9.769, 17.711], [7.132, 9.688, 16.903], [9.799, 9.645, 21.97], [3.037, 6.147, 18.188], [0.449, 7.894, 22.39], [0.443, 0.898, 22.392], [4.549, 2.646, 21.97], [4.924, 2.317, 17.556], [0.447, 4.394, 22.391], [7.364, 4.277, 18.763], [3.256, 7.897, 22.333], [4.194, 8.2, 15.685], [9.798, 2.647, 21.968], [7.525, 7.866, 16.015], [4.425, 4.629, 18.172], [5.842, 0.728, 16.724], [6.023, 9.645, 20.571], [8.546, 6.148, 20.382], [4.5, 7.167, 17.246], [8.445, 2.776, 14.907], [5.624, 2.588, 13.734], [2.516, 5.55, 14.688], [5.983, 8.506, 15.02], [5.513, 4.057, 15.201], [5.341, 5.391, 14.086], [0.397, 9.066, 13.373], [9.055, 4.683, 14.891]]}, "run_times": ["melt and quench of 2 cells with the learned potential PET-MAD, 64 runs (153 atoms): 1,910 to 5,342 s each on 4 vCPUs (AMD EPYC, Intel Xeon).", "r²SCAN relaxation, 128 runs (153 atoms): 105 to 599 s each on 16 vCPUs (AMD EPYC, Intel Xeon).", "HSE06 single point, 3 runs (153 atoms): 315 to 392 s each on 16 vCPUs (AMD EPYC)."]}